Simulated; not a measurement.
{"formula": "C13H12N4O2S2", "space_group": "P-1", "property": "band gap", "method": {"name": "HSE06, without phonons or spin–orbit coupling, but for the values that name the coupling", "program": "dft", "known_error": ""}, "notes": ["Coordinates of k are in the reciprocal axes of the conventional cell."], "structure": {"cell": {"a": 5.853, "b": 9.454, "c": 12.575, "alpha": 72.33, "beta": 86.47, "gamma": 80.44}, "sites": [["C", "2i", 0.0132, 0.0983, 0.3084], ["C", "2i", 0.0462, 0.1629, 0.3969], ["C", "2i", 0.0979, 0.2777, 0.5722], ["C", "2i", 0.1175, 0.6971, 0.4776], ["C", "2i", 0.1601, 0.2813, 0.8747], ["C", "2i", 0.1475, 0.9594, 0.813], ["C", "2i", 0.1433, 0.7555, 0.565], ["C", "2i", 0.1297, 0.5142, 0.1106], ["C", "2i", 0.2638, 0.139, 0.4455], ["C", "2i", 0.2861, 0.1952, 0.5334], ["C", "2i", 0.3042, 0.984, 0.8913], ["C", "2i", 0.2814, 0.3694, 0.1181], ["C", "2i", 0.2967, 0.5647, 0.3543], ["H", "2i", 0.1215, 0.3221, 0.6398], ["H", "2i", 0.2235, 0.9697, 0.9735], ["H", "2i", 0.1859, 0.2914, 0.0976], ["H", "2i", 0.1776, 0.4825, 0.3719], ["H", "2i", 0.2422, 0.6575, 0.2797], ["H", "2i", 0.312, 0.7385, 0.6016], ["H", "2i", 0.3479, 0.3154, 0.2026], ["H", "2i", 0.4111, 0.0769, 0.4143], ["H", "2i", 0.4521, 0.1762, 0.5732], ["H", "2i", 0.4285, 0.3888, 0.0608], ["H", "2i", 0.463, 0.9037, 0.8977], ["H", "2i", 0.471, 0.51, 0.3422], ["O", "2i", 0.0752, 0.9764, 0.1892], ["O", "2i", 0.3115, 0.6188, 0.447], ["N", "2i", 0.0203, 0.7629, 0.0658], ["N", "2i", 0.182, 0.0152, 0.2708], ["N", "2i", 0.196, 0.8826, 0.7426], ["N", "2i", 0.1844, 0.6458, 0.0579], ["S", "2i", 0.1419, 0.4751, 0.8244], ["S", "2i", 0.4004, 0.1671, 0.8415]], "relaxed_in": "r²SCAN+rVV10", "starting_structure": "a measured one from the Crystallography Open Database"}, "values": {"band_gap_eV": 3.91, "gap_type": "direct", "valence_top_at": "zone-boundary point k = (0.5, 0.5, 0.5)", "conduction_bottom_at": "zone-boundary point k = (0.5, 0.5, 0.5)", "least_direct_gap_eV": 3.91, "band_gap_with_spin_orbit_eV": 3.91}, "ground_state": {"method": "r²SCAN+rVV10", "program": "dft", "energy_above_hull_meV_per_atom": 303, "band_gap_eV": 3.07, "magnetic_order": "none"}, "notes_on_the_results": {"notes": ["Spin–orbit coupling doesn't change the gap in r²SCAN on this structure, and so is taken not to change HSE06's.", "The remaining notes are on the crystal's structure and ground state.", "Its volume ends 8% smaller than in the measured structure from which it began. The calculation leaves out thermal and zero-point expansion."]}, "run_times": {"this_property": ["HSE06 single point with band energies (66 atoms, 12 k-points, bands at 4 k-points): 42 s on 32 vCPUs (Intel Xeon).", "r²SCAN single point, 2 runs (66 atoms): 20 s (24 k-points) and 41 s (72 k-points) on 16 vCPUs (Intel Xeon).", "r²SCAN single point with band energies, 2 runs (66 atoms, 24 k-points): 15 s (bands at 38 k-points) and 67 s (bands at 89 k-points) on 16 vCPUs.", "r²SCAN+SOC single point with band energies (66 atoms, 24 k-points, with a search for the band edges over many further k-points): 95 s on 16 vCPUs (Intel Xeon).", "Together these used 86 vCPU-minutes.", "Of these, the runs added for a study of the band edges with spin–orbit coupling (methods run: r²SCAN, r²SCAN+SOC) used 63 vCPU-minutes.", "A calculation may also rest on runs that weren't added for it."]}}